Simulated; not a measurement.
{"formula": "SrCuAs", "space_group": "P6_3/mmc", "property": "point defect", "of": {"defect": "Li on Sr's site"}, "method": {"name": "HSE06 supercell at one k-point, with the atoms held where r²SCAN left them after a search in PBEsol, and corrected for its size", "program": "VASP 6.6.1, with our DFT code for the band gap and the permittivities, and pydefect 0.10.1 for the correction", "known_error": "Only two deep acceptors' levels were checked, which were 0.06 and 0.13 eV deeper than measured."}, "notes": ["Charges from +1 to −1 were calculated, in a supercell of 48 atoms whose images lie 11.2 Å apart. There, at one mean-value k-point, away from Γ, VASP relaxed eight defect structures with PBEsol, and then, with r²SCAN, the best at each charge that the defect held. A relaxation stops, often at its first step in the second functional, once it is predicted to gain under 4 meV more in the first or 8 meV in the second, and that gain is counted. One that runs out of steps may have up to 50 meV left. The size correction (after Kumagai and Oba) uses a static permittivity of 16.5 to 19.2 by axis.", "A shallow level's depth isn't the hybrid's own, since the model takes its mass and permittivity from the study in r²SCAN."], "caution": "Some of these results are doubtful; see the notes after them.", "values": {"host_band_gap_eV": 0.54, "stable_charges": [0, -1], "transition_levels": [{"charges": "0/-1", "above_valence_band_eV": 0.0, "below_conduction_band_eV": 0.54, "kind": "shallow acceptor"}]}, "structure": {"cell": {"a": 4.248, "c": 8.566}, "sites": [["Sr", "2a", 0, 0, 0], ["Cu", "2c", "1/3", "2/3", 0.25], ["As", "2d", "1/3", "2/3", 0.75]], "relaxed_in": "r²SCAN", "starting_structure": "a calculated one from the Materials Project"}, "ground_state": {"method": "r²SCAN", "program": "our DFT code", "energy_above_hull_meV_per_atom": 0, "magnetic_order": "none"}, "notes_on_the_results": {"notes": ["VASP then ran HSE06 on two of the defect's structures and on the perfect cell, with the atoms held. Those are the states that were stable in r²SCAN or might become so, and the hybrid hasn't tested any other charge. The valence-band top is the perfect cell's highest level, moved by r²SCAN's step from its k-point to the true top, and the gap of 0.5 eV is HSE06's by our DFT code.", "As the Fermi level rises through the gap, the defect's charge goes from 0 to −1. (0/−1) is shallow: no deeper state of its hole was found, and a hydrogen-like model with a calculated band mass of 0.22 free-electron masses binds it by under 0.01 eV. No positive state was found to be stable in the gap.", "Counting from the valence-band top, the study from r²SCAN's energies, in the same gap, has (0/−1) shallow, under 0.01 eV from the valence-band top by a hydrogen-like model.", "At a charge of −1, it has 6 Cu at 3.17 to 3.24 Å, 6 As at 3.23 to 3.29 Å and 8 Sr at 4.19 to 4.30 Å, where Sr had 6 Cu at 3.26 Å, 6 As at 3.26 Å and 8 Sr at 4.25 to 4.28 Å.", "In HSE06 some of the charge is in a band at a charge of 0, so that state is left out.", "These further numbers aren't settled. A state at a charge of 0 isn't counted, since some of the charge is in a band. If it is counted, then by HSE06's own states, at 0 and −1, (0/−1) lies 0.18 eV inside the valence band. The energy of so spread a hole depends on the cell. At its one k-point, the perfect crystal's highest filled level lies 0.47 eV below the valence-band top, and the hole gains up to 0.12 eV by exchange with itself.", "With so narrow a gap in r²SCAN the bands are far from parabolic, so the band mass is rough, and so is a shallow level's depth. Only the nearest neighbours are listed, so longer bonds may be left out.", "The remaining notes are on the crystal's structure and ground state.", "In r²SCAN, a gap as narrow as this crystal's is often half the real one, or less."]}, "run_times": {"this_property": ["Our DFT code, r²SCAN single point (6 atoms, 81 k-points): 6 s on 4 vCPUs (AMD EPYC).", "Our DFT code, HSE06 single point with band energies, 2 runs (6 atoms, 196 k-points): 44 s (bands at 3 k-points) and 57 s (bands at 1 k-point) on 16 vCPUs (AMD EPYC).", "Our DFT code, r²SCAN single point with band energies (6 atoms, 196 k-points, bands at 4 k-points): 8 s on 4 vCPUs (AMD EPYC).", "Our DFT code, r²SCAN DFPT Γ-point phonons, permittivity and Born charges with their ground state (6 atoms, 405 k-points, further k-points of its own for the field's response): 66 s on 16 vCPUs (AMD EPYC).", "pydefect, finite-size charge corrections, 8 runs: 2 s each on 4 vCPUs, summing to 16 s.", "Its runs, timed or not, include those on the perfect crystal, and the semilocal search for the defect's structures."]}}